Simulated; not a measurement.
{"formula": "CaSO4·2H2O", "space_group": "C2/c", "property": "infrared spectrum", "method": {"name": "r²SCAN+rVV10, from the harmonic vibrations at Γ and the Born charges, with the response to a field in r²SCAN", "program": "dft", "known_error": "In our tests of r²SCAN on 200 measured infrared and Raman lines of 41 crystals, half of the frequencies were within 1.6% and nine in ten within 7%, soft ones worst, but no intensity was compared with a measurement."}, "notes": ["By symmetry, the optical modes are 17Ag + 19Bg, seen in Raman spectra alone; and 16Au + 17Bu, seen in infrared spectra alone.", "Only a few kinds of bond are examined in naming a mode's motion, so it may also stretch others.", "The lines are at their harmonic, transverse frequencies, and a negative one is imaginary. Stability away from Γ wasn't calculated. Intensities are areas, averaged over directions and for a mole of the formula as it's written. A relative one has the largest as 100, and is null where symmetry forbids the line. Brackets give the direction of the field that is absorbed. Only the main shares of the kinetic energy are given.", "Harmonic stretches of bonds to H lie several per cent above the real ones.", "The remaining notes are on the crystal's structure and ground state.", "The gap in r²SCAN+rVV10 is typically 20 to 30% too narrow, by our tests."], "caution": "Some of these results are doubtful; see the notes after them.", "structure": {"cell": {"a": 5.602, "b": 15.268, "c": 6.236, "beta": 116.23}, "sites": [["Ca", "4e", 0, 0.174, 0.25], ["H", "8f", -0.0216, 0.4248, 0.0391], ["H", "8f", 0.2455, 0.4975, 0.5171], ["S", "4e", 0, 0.8303, 0.25], ["O", "8f", 0.1502, 0.2259, 0.6576], ["O", "8f", 0.1842, 0.1157, 0.9531], ["O", "8f", 0.2112, 0.4352, 0.521]], "relaxed_in": "r²SCAN+rVV10", "starting_structure": "a calculated one from the Materials Project"}, "values": {"infrared_active_lines": 33, "strongest_line_cm-1": null, "as_calculated_for_the_unstable_structure": {"strongest_line_cm-1": 3669, "its_intensity_km_per_mol": 1557, "total_intensity_km_per_mol": 8885, "highest_polar_longitudinal_frequency_cm-1": 3715, "lines": [{"frequency_cm-1": -92, "symmetry": "Bu (⊥ b)", "relative_intensity": 20, "raman_active": false, "kinetic_energy": "O 64%, H 34%"}, {"frequency_cm-1": -70, "symmetry": "Bg", "relative_intensity": null, "raman_active": true, "kinetic_energy": "O 81%, H 18%", "motion": "shifts H₂O groups"}, {"frequency_cm-1": 85, "symmetry": "Bg", "relative_intensity": null, "raman_active": true, "kinetic_energy": "O 79%", "motion": "shifts H₂O groups"}, {"frequency_cm-1": 105, "symmetry": "Ag", "relative_intensity": null, "raman_active": true, "kinetic_energy": "O 83%", "motion": "shifts H₂O groups"}, {"frequency_cm-1": 107, "symmetry": "Bg", "relative_intensity": null, "raman_active": true, "kinetic_energy": "O 48%, Ca 28%, S 24%", "motion": "shifts SO₄ groups"}, {"frequency_cm-1": 118, "symmetry": "Bu (⊥ b)", "relative_intensity": 3, "raman_active": false, "kinetic_energy": "O 83%"}, {"frequency_cm-1": 123, "symmetry": "Au (∥ b)", "relative_intensity": 0, "raman_active": false, "kinetic_energy": "O 92%", "motion": "shifts H₂O groups"}, {"frequency_cm-1": 133, "symmetry": "Bg", "relative_intensity": null, "raman_active": true, "kinetic_energy": "Ca 38%, O 35%, H 27%"}, {"frequency_cm-1": 139, "symmetry": "Ag", "relative_intensity": null, "raman_active": true, "kinetic_energy": "O 91%", "motion": "shifts H₂O groups"}, {"frequency_cm-1": 149, "symmetry": "Bg", "relative_intensity": null, "raman_active": true, "kinetic_energy": "O 74%, Ca 20%", "motion": "turns SO₄ groups"}, {"frequency_cm-1": 151, "symmetry": "Bu (⊥ b)", "relative_intensity": 0, "raman_active": false, "kinetic_energy": "O 81%", "motion": "turns SO₄ groups"}, {"frequency_cm-1": 156, "symmetry": "Ag", "relative_intensity": null, "raman_active": true, "kinetic_energy": "O 84%", "motion": "shifts H₂O groups"}, {"frequency_cm-1": 158, "symmetry": "Ag", "relative_intensity": null, "raman_active": true, "kinetic_energy": "O 57%, Ca 27%"}, {"frequency_cm-1": 169, "symmetry": "Au (∥ b)", "relative_intensity": 2, "raman_active": false, "kinetic_energy": "O 94%"}, {"frequency_cm-1": 173, "symmetry": "Bg", "relative_intensity": null, "raman_active": true, "kinetic_energy": "O 81%"}, {"frequency_cm-1": 183, "symmetry": "Bu (⊥ b)", "relative_intensity": 0, "raman_active": false, "kinetic_energy": "O 52%, Ca 36%"}, {"frequency_cm-1": 188, "symmetry": "Bg", "relative_intensity": null, "raman_active": true, "kinetic_energy": "O 73%"}, {"frequency_cm-1": 195, "symmetry": "Au (∥ b)", "relative_intensity": 2, "raman_active": false, "kinetic_energy": "O 54%, Ca 35%"}, {"frequency_cm-1": 206, "symmetry": "Bu (⊥ b)", "relative_intensity": 7, "raman_active": false, "kinetic_energy": "O 55%, H 35%"}, {"frequency_cm-1": 214, "symmetry": "Bu (⊥ b)", "relative_intensity": 14, "raman_active": false, "kinetic_energy": "O 59%, Ca 27%"}, {"frequency_cm-1": 222, "symmetry": "Ag", "relative_intensity": null, "raman_active": true, "kinetic_energy": "O 56%, Ca 37%"}, {"frequency_cm-1": 233, "symmetry": "Au (∥ b)", "relative_intensity": 9, "raman_active": false, "kinetic_energy": "O 80%"}, {"frequency_cm-1": 259, "symmetry": "Bu (⊥ b)", "relative_intensity": 32, "raman_active": false, "kinetic_energy": "O 48%, Ca 27%, H 19%"}, {"frequency_cm-1": 263, "symmetry": "Bg", "relative_intensity": null, "raman_active": true, "kinetic_energy": "O 54%, Ca 38%"}, {"frequency_cm-1": 286, "symmetry": "Bg", "relative_intensity": null, "raman_active": true, "kinetic_energy": "H 53%, Ca 29%, O 16%"}, {"frequency_cm-1": 335, "symmetry": "Ag", "relative_intensity": null, "raman_active": true, "kinetic_energy": "H 44%, O 33%, Ca 21%"}, {"frequency_cm-1": 357, "symmetry": "Au (∥ b)", "relative_intensity": 2, "raman_active": false, "kinetic_energy": "O 62%, Ca 30%", "motion": "shifts H₂O groups"}, {"frequency_cm-1": 364, "symmetry": "Bu (⊥ b)", "relative_intensity": 5, "raman_active": false, "kinetic_energy": "O 59%, Ca 30%", "motion": "shifts H₂O groups"}, {"frequency_cm-1": 390, "symmetry": "Bg", "relative_intensity": null, "raman_active": true, "kinetic_energy": "O 70%, Ca 19%", "motion": "shifts H₂O groups"}, {"frequency_cm-1": 409, "symmetry": "Ag", "relative_intensity": null, "raman_active": true, "kinetic_energy": "O 96%", "motion": "bends SO₄ groups"}, {"frequency_cm-1": 430, "symmetry": "Au (∥ b)", "relative_intensity": 0, "raman_active": false, "kinetic_energy": "O 98%", "motion": "bends SO₄ groups"}, {"frequency_cm-1": 459, "symmetry": "Ag", "relative_intensity": null, "raman_active": true, "kinetic_energy": "H 51%, O 46%"}, {"frequency_cm-1": 487, "symmetry": "Ag", "relative_intensity": null, "raman_active": true, "kinetic_energy": "O 89%", "motion": "bends SO₄ groups"}, {"frequency_cm-1": 501, "symmetry": "Bu (⊥ b)", "relative_intensity": 6, "raman_active": false, "kinetic_energy": "H 94%", "motion": "turns H₂O groups"}, {"frequency_cm-1": 501, "symmetry": "Au (∥ b)", "relative_intensity": 0, "raman_active": false, "kinetic_energy": "O 94%", "motion": "bends SO₄ groups"}, {"frequency_cm-1": 574, "symmetry": "Au (∥ b)", "relative_intensity": 12, "raman_active": false, "kinetic_energy": "O 59%, H 24%, S 17%", "motion": "bends SO₄ groups"}, {"frequency_cm-1": 581, "symmetry": "Bg", "relative_intensity": null, "raman_active": true, "kinetic_energy": "H 64%, O 27%", "motion": "turns H₂O groups"}, {"frequency_cm-1": 588, "symmetry": "Bu (⊥ b)", "relative_intensity": 6, "raman_active": false, "kinetic_energy": "O 76%, S 23%", "motion": "bends SO₄ groups"}, {"frequency_cm-1": 591, "symmetry": "Au (∥ b)", "relative_intensity": 1, "raman_active": false, "kinetic_energy": "H 88%", "motion": "turns H₂O groups"}, {"frequency_cm-1": 593, "symmetry": "Ag", "relative_intensity": null, "raman_active": true, "kinetic_energy": "O 67%, S 18%", "motion": "bends SO₄ groups"}, {"frequency_cm-1": 607, "symmetry": "Bg", "relative_intensity": null, "raman_active": true, "kinetic_energy": "O 46%, H 40%", "motion": "bends SO₄ groups"}, {"frequency_cm-1": 616, "symmetry": "Ag", "relative_intensity": null, "raman_active": true, "kinetic_energy": "H 95%", "motion": "turns H₂O groups"}, {"frequency_cm-1": 628, "symmetry": "Bg", "relative_intensity": null, "raman_active": true, "kinetic_energy": "H 81%", "motion": "turns H₂O groups"}, {"frequency_cm-1": 648, "symmetry": "Au (∥ b)", "relative_intensity": 3, "raman_active": false, "kinetic_energy": "H 73%, O 24%", "motion": "turns H₂O groups"}, {"frequency_cm-1": 651, "symmetry": "Bu (⊥ b)", "relative_intensity": 7, "raman_active": false, "kinetic_energy": "O 74%, S 24%", "motion": "bends SO₄ groups"}, {"frequency_cm-1": 662, "symmetry": "Bg", "relative_intensity": null, "raman_active": true, "kinetic_energy": "O 73%, S 20%", "motion": "bends SO₄ groups"}, {"frequency_cm-1": 677, "symmetry": "Ag", "relative_intensity": null, "raman_active": true, "kinetic_energy": "H 76%, O 22%", "motion": "turns H₂O groups"}, {"frequency_cm-1": 728, "symmetry": "Bu (⊥ b)", "relative_intensity": 7, "raman_active": false, "kinetic_energy": "H 94%", "motion": "turns H₂O groups"}, {"frequency_cm-1": 762, "symmetry": "Au (∥ b)", "relative_intensity": 4, "raman_active": false, "kinetic_energy": "H 96%", "motion": "turns H₂O groups"}, {"frequency_cm-1": 991, "symmetry": "Au (∥ b)", "relative_intensity": 0, "raman_active": false, "kinetic_energy": "O 100%", "motion": "stretches S–O symmetrically"}, {"frequency_cm-1": 996, "symmetry": "Ag", "relative_intensity": null, "raman_active": true, "kinetic_energy": "O 100%", "motion": "stretches S–O symmetrically"}, {"frequency_cm-1": 1090, "symmetry": "Bu (⊥ b)", "relative_intensity": 60, "raman_active": false, "kinetic_energy": "O 55%, S 45%", "motion": "stretches S–O antisymmetrically"}, {"frequency_cm-1": 1100, "symmetry": "Bg", "relative_intensity": null, "raman_active": true, "kinetic_energy": "O 57%, S 42%", "motion": "stretches S–O antisymmetrically"}, {"frequency_cm-1": 1111, "symmetry": "Au (∥ b)", "relative_intensity": 58, "raman_active": false, "kinetic_energy": "O 55%, S 44%", "motion": "stretches S–O antisymmetrically"}, {"frequency_cm-1": 1117, "symmetry": "Bu (⊥ b)", "relative_intensity": 52, "raman_active": false, "kinetic_energy": "O 54%, S 45%", "motion": "stretches S–O antisymmetrically"}, {"frequency_cm-1": 1134, "symmetry": "Bg", "relative_intensity": null, "raman_active": true, "kinetic_energy": "O 54%, S 45%", "motion": "stretches S–O antisymmetrically"}, {"frequency_cm-1": 1136, "symmetry": "Ag", "relative_intensity": null, "raman_active": true, "kinetic_energy": "O 55%, S 44%", "motion": "stretches S–O antisymmetrically"}, {"frequency_cm-1": 1548, "symmetry": "Bu (⊥ b)", "relative_intensity": 6, "raman_active": false, "kinetic_energy": "H 93%", "motion": "bends H₂O groups"}, {"frequency_cm-1": 1569, "symmetry": "Au (∥ b)", "relative_intensity": 7, "raman_active": false, "kinetic_energy": "H 94%", "motion": "bends H₂O groups"}, {"frequency_cm-1": 1677, "symmetry": "Bg", "relative_intensity": null, "raman_active": true, "kinetic_energy": "H 94%", "motion": "bends H₂O groups"}, {"frequency_cm-1": 1703, "symmetry": "Ag", "relative_intensity": null, "raman_active": true, "kinetic_energy": "H 94%", "motion": "bends H₂O groups"}, {"frequency_cm-1": 3526, "symmetry": "Bu (⊥ b)", "relative_intensity": 1, "raman_active": false, "kinetic_energy": "H 96%", "motion": "stretches O–H symmetrically"}, {"frequency_cm-1": 3544, "symmetry": "Au (∥ b)", "relative_intensity": 60, "raman_active": false, "kinetic_energy": "H 96%", "motion": "stretches O–H symmetrically"}, {"frequency_cm-1": 3549, "symmetry": "Bg", "relative_intensity": null, "raman_active": true, "kinetic_energy": "H 95%", "motion": "stretches O–H"}, {"frequency_cm-1": 3555, "symmetry": "Ag", "relative_intensity": null, "raman_active": true, "kinetic_energy": "H 95%", "motion": "stretches O–H"}, {"frequency_cm-1": 3635, "symmetry": "Ag", "relative_intensity": null, "raman_active": true, "kinetic_energy": "H 93%", "motion": "stretches O–H"}, {"frequency_cm-1": 3636, "symmetry": "Bg", "relative_intensity": null, "raman_active": true, "kinetic_energy": "H 93%", "motion": "stretches O–H"}, {"frequency_cm-1": 3669, "symmetry": "Bu (⊥ b)", "relative_intensity": 100, "raman_active": false, "kinetic_energy": "H 93%", "motion": "stretches O–H antisymmetrically"}, {"frequency_cm-1": 3679, "symmetry": "Au (∥ b)", "relative_intensity": 82, "raman_active": false, "kinetic_energy": "H 92%", "motion": "stretches O–H antisymmetrically"}]}}, "ground_state": {"method": "r²SCAN+rVV10", "program": "dft", "energy_above_hull_meV_per_atom": 19, "magnetic_order": "none"}, "notes_on_the_results": {"notes": ["The second strongest line, at 3679 cm⁻¹, is 82% as strong as the strongest, so a small error could make them change places. No line or strength counts as a value, since the structure is unstable.", "The Born charges, as means over directions and each element's atoms, are 2.44 for Ca, 0.57 for H, 3.52 for S and −1.37 for O. A line's dipole needn't follow from the mean Born charges, since their principal values run from 0.28 to 1.09 for H and from −2.54 to −0.88 for O.", "An imaginary frequency means that in r²SCAN+rVV10 the crystal would distort along that vibration. Moving the atoms along the vibration at 92i cm⁻¹ would lower the space group to Cc.", "The remaining notes are on the crystal's structure and ground state.", "Another structure of this formula, a measured one (COD 2300258) in space group C2/c too but with its atoms arranged differently, lies 17 meV per atom below the crystal."]}, "run_times": {"this_property": ["r²SCAN+rVV10 finite-difference Γ-point phonons with their ground state (24 atoms, 40 k-points): 3.4 min on 16 vCPUs (Intel Xeon).", "r²SCAN DFPT permittivity and Born charges with their ground state (24 atoms, 40 k-points, further k-points of its own for the field's response): 15 s on 16 vCPUs (AMD EPYC).", "Together these used 58 vCPU-minutes."]}}